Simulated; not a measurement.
{"formula": "KLiNpF6", "space_group": "P-31c", "property": "relaxed structure and formation energy", "method": {"name": "r²SCAN", "program": "dft", "known_error": "On compounds of Pa to Cm in our tests, with or without rVV10, it missed over 50 measured formation enthalpies by 0.07 to 0.08 eV per atom and 147 volumes by 2.2% on average."}, "notes": ["A learned potential took the relaxation's first steps, and DFT finished it. No distortion of lower symmetry was looked for, except any that an order of spins or orbitals brings, so the crystal may be unstable against one.", "The values with spin–orbit coupling rest on a further run, with no atom moved and the spins started along c. All the others leave it out. With Pa to Cm we haven't tested the coupling's effect on the formation energy against measurement, and it can differ much between functionals and between programs.", "The hull is built from a list of measured and predicted phases of these elements, in the same method. Most of those were relaxed by a learned potential and then loosely by DFT, which in a few left the potential's cell as it was.", "In our tests the cohesive energies of Th to Cm missed by up to 1 eV per atom.", "The formation energy is relative to bcc K, bcc Li, α-Np and F₂ molecules.", "Our list of phases has no other structure of this formula, so none was compared.", "A partly filled 5f shell has several states in r²SCAN, and a calculation can end in one that is up to 0.1 eV per atom above the lowest, with another gap and another ranking of the magnetic orders.", "The moments on neptunium are the spins alone, without the orbital moment, which opposes the spin and is usually as large or larger. The real moments on neptunium, and their order, may be quite different, or they may vanish.", "Neptunium has no stable isotope, so this crystal is radioactive.", "With spin–orbit coupling a gap in r²SCAN is usually too narrow, so it needn't be nearer the real one than the gap without.", "r²SCAN can choose the wrong magnetic order, or give one to a crystal that really has none."], "caution": "Some of these results are doubtful; see the notes after them.", "structure": {"cell": {"a": 5.579, "c": 11.39}, "sites": [["K", "2b", 0, 0, 0], ["Li", "2c", "1/3", "2/3", 0.25], ["Np", "2d", "2/3", "1/3", 0.25], ["F", "12i", 0.0155, 0.3749, 0.1492]], "relaxed_in": "r²SCAN", "before_relaxation": {"source": "a calculated one from the Alexandria database", "space_group": "P-31c", "cell": {"a": 5.678, "c": 11.422}, "sites": [["K", "2b", 0, 0, 0], ["Li", "2c", "1/3", "2/3", 0.25], ["Np", "2d", "2/3", "1/3", 0.25], ["F", "12i", 0.0085, 0.3725, 0.1487]]}}, "values": {"formation_energy_eV_per_atom": -3.584, "energy_above_hull_meV_per_atom": 86, "cohesive_energy_eV_per_atom": 4.92, "band_gap_eV": 2.03, "gap_is_direct": true, "least_direct_gap_eV": 2.03, "density_g_per_cm3": 4.3, "volume_Å3_per_atom": 17.06, "magnetic_order": "ferromagnetic", "kind_of_order_is_decided_in_this_method": false, "net_moment_μB_per_formula_unit": 3.0, "formation_energy_with_spin_orbit_eV_per_atom": -3.584, "band_gap_with_spin_orbit_eV": 1.91, "dimensions_of_bonding": 3, "is_polar": false, "nearest_neighbours_Å": {"Li–F": 2.06, "Np–F": 2.17, "K–F": 2.66}, "neighbours": {"K": "6 F at 2.66 Å [KF₆ octahedron, angles 84 to 96°]", "Li": "6 F at 2.06 Å [LiF₆ octahedron, angles 83 to 93°]", "Np": "6 F at 2.17 Å [NpF₆ octahedron, angles 78 to 95°]", "F": "1 Li at 2.06 Å, 1 Np at 2.17 Å and 1 K at 2.66 Å"}, "shortest_distances_of_other_pairs_Å": {"Li–Np": 3.22}, "lowest_mixture_of_other_formulas": [{"formula": "K7Np6F31", "space_group": "R3", "share_of_atoms": 0.698, "formation_energy_eV_per_atom": -3.788, "structure_is_by_analogy": true}, {"formula": "LiF", "space_group": "Fm-3m", "share_of_atoms": 0.159, "formation_energy_eV_per_atom": -3.171, "structure_is_from": "the Materials Project"}, {"formula": "Li2NpF6", "space_group": "P-31m", "share_of_atoms": 0.143, "formation_energy_eV_per_atom": -3.652, "structure_is_from": "OQMD"}], "energy_above_that_mixture_meV_per_atom": 86}, "notes_on_the_results": {"notes": ["Through its 6 F, Li shares edges with 3 Np. Through its 6 F, Np shares edges with 3 Li. That count leaves out K.", "The magnetic order is undecided, since the lowest states are too close to rank with confidence.", "The band gap is direct, at Γ. Both edges of the gap belong to the majority spin. The valence bands are as high at M, to within 0.01 eV. r²SCAN puts the filled 5f levels of neptunium too high and the empty ones too low, so the real gap may be much wider than r²SCAN's, as it was by 1.5 to 2 eV in our tests of three dioxides."]}, "run_times": {"relaxation_and_ground_state": ["The learned potential PET-OMat, first guess at the structure, which DFT may not use (18 atoms): 10 s on 4 vCPUs (AMD EPYC).", "r²SCAN single point, 5 runs (18 atoms): from 37 s (108 k-points, light settings) to 82 s (108 k-points, spin-polarised, light settings) on 4 vCPUs (Intel Xeon), summing to 5.3 min.", "r²SCAN single point, 10 runs (spin-polarised): from 31 s to 7.5 min (both of those: 36 atoms, 72 k-points, light settings) on 16 vCPUs, summing to 16 min.", "r²SCAN relaxation, 3 runs (spin-polarised): from 2.2 min (18 atoms, 150 k-points, 8 steps) to 5.4 min (18 atoms, 30 k-points, 12 steps) on 16 vCPUs (Intel Xeon), summing to 12 min.", "r²SCAN single point with band energies, 3 runs (18 atoms, spin-polarised): from 31 s (24 k-points, bands at 15 k-points) to 1.8 min (120 k-points, bands at 75 k-points) on 16 vCPUs (Intel Xeon), summing to 3.9 min.", "r²SCAN+SOC single point with band energies, 2 runs (18 atoms, 24 k-points): 1.8 min (bands at 15 k-points) and 12 min (with a search for the band edges over many further k-points) on 16 vCPUs (Intel Xeon).", "Together these used 13 vCPU-hours."]}}